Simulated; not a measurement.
{"formula": "CdI2", "space_group": "P3m1", "property": "Bader charges", "method": {"name": "r²SCAN+rVV10, with Bader's analysis of the density", "program": "our DFT code", "known_error": "In our tests on over 100 crystals, our DFT code's and VASP's mean charges of an element differed by 0.01 e in the median, and by about 0.3 e at most, in perchlorates, where our DFT code's match a calculation with all the electrons."}, "notes": ["A Bader charge is not an oxidation state: in a salt it's usually smaller, and in an alloy it also counts how the atoms share the space.", "Our own script averages the atoms' charges, and gives any maximum of the density on a bond between two like atoms of a non-metal or metalloid to those atoms.", "The values leave out spin–orbit coupling.", "The remaining notes are on the crystal's structure and ground state.", "The gap of a halide in r²SCAN+rVV10 is typically 25 to 35% too narrow, by our tests.", "With spin–orbit coupling a gap in r²SCAN+rVV10 is usually too narrow, so it needn't be nearer the real one than the gap without."], "values": {"mean_charges_e": {"Cd": 0.9, "I": -0.45}, "mean_basin_volumes_Å3": {"Cd": 18.6, "I": 44.4}}, "structure": {"cell": {"a": 4.246, "c": 27.578}, "sites": [["Cd", "1a", 0, 0, 0], ["Cd", "1a", 0, 0, 0.25], ["Cd", "1a", 0, 0, 0.5001], ["Cd", "1b", "1/3", "2/3", 0.75], ["I", "1a", 0, 0, 0.6877], ["I", "1b", "1/3", "2/3", 0.1877], ["I", "1b", "1/3", "2/3", 0.4377], ["I", "1b", "1/3", "2/3", 0.9376], ["I", "1c", "2/3", "1/3", 0.0624], ["I", "1c", "2/3", "1/3", 0.3124], ["I", "1c", "2/3", "1/3", 0.5624], ["I", "1c", "2/3", "1/3", 0.8124]], "relaxed_in": "r²SCAN+rVV10", "starting_structure": "a calculated one from the Materials Project"}, "ground_state": {"method": "r²SCAN+rVV10", "program": "our DFT code", "energy_above_hull_meV_per_atom": 0, "magnetic_order": "none"}, "run_times": {"this_property": ["Our DFT code, r²SCAN+rVV10 single point with Bader charges (12 atoms, 144 k-points): 87 s on 4 vCPUs (Intel Xeon)."]}}